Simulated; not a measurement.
{"formula": "Y6CTe3S2", "space_group": "C2/m", "property": "electric field gradients and quadrupole couplings", "method": {"name": "r²SCAN", "program": "dft", "known_error": "In our tests on 74 crystals, 83 quadrupole couplings of various elements lay typically 10% from the measured ones, and within 25% four times in five, though small ones can be far off."}, "notes": ["The gradients are for atoms at rest. Vzz is the tensor's principal value of largest size. A coupling is the size of eQVzz/h, for the isotope's tabulated quadrupole moment Q (Stone, IAEA, INDC(NDS)-0833, 2021). A site's number counts its element's sites in the structure's order.", "Spin–orbit coupling is left out, which can move the gradients at and beside Te. In our tests it moved some heavy elements' by next to nothing, and Bi's in Bi₂Se₃ by over half."], "caution": "Some of these results are doubtful; see the notes after them.", "structure": {"cell": {"a": 6.96, "b": 12.046, "c": 7.311, "beta": 108.45}, "sites": [["Y", "4i", 0.2382, 0, 0.7974], ["Y", "8j", 0.2191, 0.1535, 0.1973], ["C", "2a", 0, 0, 0], ["Te", "2d", 0, 0.5, 0.5], ["Te", "4h", 0, 0.1734, 0.5], ["S", "4g", 0, 0.3344, 0]], "relaxed_in": "r²SCAN", "starting_structure": "a calculated one from the Alexandria database"}, "values": {"sites": {"Y1": {"Vzz_1e21_V_per_m2": -3.89, "asymmetry": 0.23}, "Y2": {"Vzz_1e21_V_per_m2": -4.11, "asymmetry": 0.14}, "C": {"Vzz_1e21_V_per_m2": 0.08, "asymmetry": 0.08}, "Te1": {"Vzz_1e21_V_per_m2": 9.72, "asymmetry": 0.72}, "Te2": {"Vzz_1e21_V_per_m2": 9.38, "asymmetry": 0.4}, "S": {"Vzz_1e21_V_per_m2": -1.26, "asymmetry": 0.11, "Vzz_axis": "at 57° to its shortest bond (to Y)", "isotope": "33S", "quadrupole_coupling_size_MHz": 2.12, "highest_NQR_line_MHz": 1.06}}}, "ground_state": {"method": "r²SCAN", "program": "dft", "energy_above_hull_meV_per_atom": 16, "magnetic_order": "none"}, "notes_on_the_results": {"notes": ["By Löwdin's projections, S's p orbital along the axis of Vzz holds 1.61 electrons, and the two across it 1.56 each on average. These counts move charge from anions to cations, so they compare only between sites with like neighbours, and to about 0.03 electron. In our tests an imbalance of under 0.2 electron followed the gradient poorly.", "At Y1, Y2, C, Te1 and Te2, a coarser mesh of k-points may change the gradient by up to a quarter, or by 0.04 × 10²¹ V/m² where it is small."]}, "run_times": {"this_property": ["r²SCAN single point with electric field gradients, 2 runs (12 atoms): 10 s (288 k-points) and 30 s (9×9×9 k-mesh) on 16 vCPUs (AMD EPYC).", "r²SCAN single point (12 atoms, 288 k-points): 15 s on 16 vCPUs (AMD EPYC).", "Together these used 15 vCPU-minutes."]}}